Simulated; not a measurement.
{"formula": "AgAuTe2Se2", "space_group": "P2/c", "property": "relaxed structure and formation energy", "method": {"name": "r²SCAN+rVV10", "program": "dft"}, "notes": ["A learned potential took the relaxation's first steps, and DFT finished it. No distortion of lower symmetry was looked for, except any that an order of spins or orbitals brings, so the crystal may be unstable against one.", "The values with spin–orbit coupling rest on a further run, with no atom moved. All the others leave it out.", "The hull is built from a list of measured and predicted phases of these elements, in the same method. Most of those were relaxed by a learned potential and then loosely by DFT, which in a few left the potential's cell as it was.", "In our tests the cohesive energies of 22 transition metals missed by 0.4 eV per atom on average, and a compound carries its elements' errors in proportion.", "The states at the Fermi level are averaged over about 0.1 eV.", "The formation energy is relative to fcc Ag, fcc Au, trigonal Te and trigonal Se.", "Our list of phases has no other structure of this formula, so none was compared.", "r²SCAN+rVV10 puts Cu's and Ag's filled d levels too high, so such a compound's gap is typically 0.6 to 1.1 eV too narrow, and can close."], "structure": {"cell": {"a": 8.644, "b": 4.363, "c": 9.745, "beta": 122.68}, "sites": [["Ag", "2e", 0, -0.017, 0.25], ["Au", "2b", 0.5, 0.5, 0], ["Te", "4g", 0.3008, 0.0985, 0.5528], ["Se", "4g", 0.2153, 0.4516, 0.7176]], "relaxed_in": "r²SCAN+rVV10", "before_relaxation": {"source": "a calculated one, made by putting other elements into a structure from the Materials Project or the Crystallography Open Database and relaxing it with the learned potential PET-OMat", "space_group": "P2/c", "cell": {"a": 8.791, "b": 4.439, "c": 9.806, "beta": 122.2}, "sites": [["Ag", "2e", 0, 0.0025, 0.25], ["Au", "2b", 0.5, 0.5, 0], ["Te", "4g", 0.3011, 0.097, 0.5529], ["Se", "4g", 0.2175, 0.4453, 0.7209]]}}, "values": {"formation_energy_eV_per_atom": -0.076, "energy_above_hull_meV_per_atom": 32, "cohesive_energy_eV_per_atom": 2.98, "band_gap_eV": 0.0, "states_at_fermi_level_per_eV_per_atom": 0.05, "unenhanced_sommerfeld_coefficient_mJ_per_K2_per_mol_of_atoms": 0.12, "density_g_per_cm3": 7.71, "volume_Å3_per_atom": 25.78, "magnetic_order": "none", "formation_energy_with_spin_orbit_eV_per_atom": -0.076, "band_gap_with_spin_orbit_eV": 0.0, "states_at_fermi_level_with_spin_orbit_per_eV_per_atom": 0.05, "dimensions_of_bonding": 3, "is_polar": false, "nearest_neighbours_Å": {"Au–Se": 2.52, "Te–Se": 2.6, "Ag–Te": 2.73}, "neighbours": {"Ag": "2 Te at 2.73 Å and 4 Se (2 at 2.79 and 2 at 3.21 Å) [AgTe₂Se₄ octahedron, uneven bonds, angles 73 to 108°]", "Au": "2 Se at 2.52 Å and 4 Te (2 at 2.69 and 2 at 3.32 Å) [AuSe₂Te₂ square, angles 85 to 95°]", "Te": "1 Se at 2.60 Å, 2 Au at 2.69 and 3.32 Å and 1 Ag at 2.73 Å", "Se": "1 Au at 2.52 Å, 1 Te at 2.60 Å and 2 Ag at 2.79 and 3.21 Å"}, "lowest_mixture_of_other_formulas": [{"formula": "Au3Te6Se4", "space_group": "P-1", "share_of_atoms": 0.722, "formation_energy_eV_per_atom": -0.105, "structure_is_from": "OQMD"}, {"formula": "Ag2Se", "space_group": "P2_12_12_1", "share_of_atoms": 0.222, "formation_energy_eV_per_atom": -0.125, "structure_is_from": "the Materials Project"}, {"formula": "AgSe2", "space_group": "Pa-3", "share_of_atoms": 0.056, "formation_energy_eV_per_atom": -0.088, "structure_is_by_analogy": true}], "energy_above_that_mixture_meV_per_atom": 32}, "notes_on_the_results": {"notes": ["Through its 4 Se, Ag shares edges with 2 Ag. That count leaves out Au and Te.", "No lower state came from starting with parallel spins.", "It has no gap, as the valence and conduction bands overlap, by at least 0.36 eV.", "With spin–orbit coupling it has no gap, as the valence and conduction bands overlap by at least 0.30 eV. Without it there is none, as they overlap by at least 0.36 eV. The two overlaps come from different k-points, so a change in them needn't all be the coupling's."], "on_the_method": {"known_error": "On compounds with a large volume per atom in our tests, it missed measured formation enthalpies by 0.06 eV per atom and volumes by 1.7% on average. Its competing phases and elements may have used any of our builds. Put on one zero, their energies agreed within 0.13 meV per atom in nine of ten, but about one magnetic run in fifty ended in another state."}}, "run_times": {"relaxation_and_ground_state": ["r²SCAN+rVV10 single point, 6 runs (12 atoms): from 15 s (32 k-points, spin-polarised) to 65 s (300 k-points) on 4 vCPUs, summing to 3.7 min.", "r²SCAN+rVV10 relaxation (12 atoms, 120 k-points, 7 steps): 69 s on 4 vCPUs (Intel Xeon 6975P-C).", "r²SCAN+rVV10 single point with band energies, 2 runs (12 atoms, 144 k-points): 30 s (bands at 24 k-points) and 72 s (bands at 216 k-points) on 4 vCPUs.", "r²SCAN+rVV10 single point with density of states (12 atoms, 72 k-points, 576-point k-mesh for the density of states): 38 s on 4 vCPUs (AMD EPYC 9R45).", "r²SCAN+rVV10+SOC single point with density of states (12 atoms, 72 k-points, 576-point k-mesh for the density of states): 5 s on one H100 GPU.", "r²SCAN+rVV10+SOC single point with band energies (12 atoms, 72 k-points, bands at 15 k-points): 2.6 min on 4 vCPUs (Intel Xeon Platinum 8175M).", "Together these used 39 vCPU-minutes and 5 s of an H100."]}}